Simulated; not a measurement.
{"formula": "ZnS", "space_group": "P6_3mc", "property": "band gap's change with temperature", "method": {"name": "the non-adiabatic theory of Allen, Heine and Cardona, with r²SCAN's electrons and harmonic phonons from displaced atoms in a supercell, and a learned potential's thermal expansion", "program": "VASP 6.6.1, with our DFT code for the Born charges, the electronic permittivity and the expansion's effect on the gap; UPET 0.3.1 for the learned potentials; phonopy 4.13.0 to test the phonons; and our own scripts for the force constants, the longest polar waves, Fröhlich's estimate and the expansion", "known_error": "In our tests on tetrahedral group IV, III–V and II–VI semiconductors, 12 slopes near 300 K were typically 12% off measurement, mostly too gentle, and 15 zero-point shifts 40% off (most against the values in Miglio et al., arXiv:2011.12765), mostly too large in size, but other crystals may err far more: in LiH the method missed nearly all of the gap's measured fall from 0 to 300 K."}, "notes": ["Each shift, and each change of the cell, is from the static crystal, whose atoms are at rest. A band edge's shift is positive upward in energy. The edges' wave vectors are the ground state's, and a real or warm crystal may order its valleys otherwise. Excitons, spin–orbit coupling and the phonons' anharmonicity are left out.", "The thermal expansion is by the quasi-harmonic approximation to first order, in the learned potential PET-OMAD, on a structure that the potential relaxed and DFT didn't. Its strains are put on the cell that is given, and DFT gives their effect on the gap.", "Such potentials' expansions are typically 10 to 20% off measurement, and sometimes far more, and they often err on which axis expands more.", "The phonons were calculated in one supercell, of 72 atoms and with one wave vector for its electrons, and interpolated to a mesh of 30×30×18, with a correction for longer polar waves.", "A broadening of the levels by 20 meV leaves the polar phonons' part of the slope unsure by about 20%, and usually too steep.", "The interpolation has the atoms' dipoles but not their quadrupoles, which overstates the piezoelectric coupling to sound, and can steepen the gap's fall by a few hundredths of a meV/K.", "Fröhlich's binding, αħω, is what the field of the polar phonons alone would give a carrier at its band edge, and is only for comparison. Its mass is the square of the mean of √m over directions and over the edge's bands, a polar phonon's energy from the edge.", "The gap at 300 K is the ground state's gap plus the shift, so it has that gap's error.", "The remaining notes are on the crystal's structure and ground state.", "The gap in r²SCAN is typically 20 to 30% too narrow, by our tests."], "values": {"slope_at_300_K_meV_per_K": -0.57, "zero_point_shift_meV": -130, "shift_at_300_K_meV": -241, "change_from_0_to_300_K_meV": -111, "band_gap_at_300_K_in_r²SCAN_eV": 2.54, "by_vibrations_at_a_fixed_lattice": {"slope_at_300_K_meV_per_K": -0.46, "zero_point_shift_meV": -103, "shift_at_300_K_meV": -196}, "by_thermal_expansion": {"slope_at_300_K_meV_per_K": -0.11, "zero_point_shift_meV": -27, "shift_at_300_K_meV": -45}, "valence_edge_at_a_fixed_lattice": {"at": "Γ", "slope_at_300_K_meV_per_K": 0.18, "zero_point_shift_meV": 52, "shift_at_300_K_meV": 88}, "conduction_edge_at_a_fixed_lattice": {"at": "Γ", "slope_at_300_K_meV_per_K": -0.28, "zero_point_shift_meV": -50, "shift_at_300_K_meV": -108}, "frohlich_coupling": {"hole": 1.1, "electron": 0.53}, "frohlich_binding_meV": {"hole": 47, "electron": 22}, "frohlich_mass_m_e": {"hole": 0.87, "electron": 0.2}, "mean_electronic_permittivity": 5.4, "mean_static_permittivity": 8.4, "mean_polar_phonon_meV": 43, "mean_phonon_meV": 27, "rms_displacement_along_one_axis_pm": {"S": {"0 K": 4.9, "300 K": 9.1}, "Zn": {"0 K": 4.7, "300 K": 10.3}}, "volume_change_in_a_learned_potential_percent": {"0 K": 0.57, "300 K": 0.91}, "axes_change_at_300_K_in_a_learned_potential_percent": {"a": 0.28, "c": 0.34}}, "measured": ["The measured band gap is 3.87 eV, at an unstated temperature, taken here to be of the form with space group P6_3mc (quoted by Ulian et al., American Mineralogist, 2020).", "A measured gap includes the effects of vibrations and of spin–orbit coupling, which usually narrow it, and an optical one is lower again by the exciton's binding. Where the gap is indirect, a value that isn't said to be direct or indirect may be the lowest direct gap.", "Measured: band gap 3.91 eV (2H, 2 K, gap at Gamma).", "Measured on ZnS (zincblende, F-43m): electronic permittivity 5.07.", "Measured on ZnS (cubic, F-43m): electronic permittivity 5.13.", "Measured on ZnS (zinc blende, F-43m): electronic permittivity 5.1.", "Measured on ZnS (F-43m): static permittivity 8.9 (300 K, oscillator fit to infrared reflectivity).", "Measured on ZnS (phase not stated): static permittivity 8.32 (298 K, eps11, clamped, at 10 kHz).", "Measured on ZnS (ZnS type): static permittivity 8.3."], "structure": {"cell": {"a": 3.806, "c": 6.245}, "sites": [["Zn", "2b", "1/3", "2/3", 0], ["S", "2b", "1/3", "2/3", 0.3743]], "relaxed_in": "r²SCAN", "starting_structure": "a measured one from the Crystallography Open Database"}, "ground_state": {"method": "r²SCAN", "program": "our DFT code", "energy_above_hull_meV_per_atom": 0, "band_gap_eV": 2.78, "magnetic_order": "none"}, "notes_on_the_results": {"notes": ["A second learned potential, PET-MAD, gives its own expansion, likewise of a structure that it relaxed, which moves the gap by −24 meV at 0 K and −39 meV at 300 K, with a slope of −0.096 meV/K.", "Halving that mesh moves the shifts at 0 and 300 K by 9 and 2 meV, and the slope by 0.06 meV/K.", "In VASP's runs for the vibrations, the gap between the wave vectors of the ground state's edges is 2.78 eV before any shift."]}, "run_times": {"this_property": ["Our DFT code, r²SCAN single point, 8 runs (4 atoms): from 5 s to 6 s (both of those: 600 k-points) on 4 vCPUs (AMD EPYC), summing to 45 s.", "Our DFT code, r²SCAN DFPT permittivity and Born charges with their ground state (4 atoms, 245 k-points, 245-point k-mesh for the density and further k-points of its own for the field's response): 11 s on 4 vCPUs (Intel Xeon 6975P-C).", "The learned potential PET-OMAD, relaxation, and quasi-harmonic phonons in supercells (4-atom unit cell): 88 s on 4 vCPUs (AMD EPYC).", "Our DFT code, r²SCAN single point with band energies, 7 runs (4 atoms, 144 k-points, bands at 48 k-points): 4 to 6 s each on 4 vCPUs (AMD EPYC), summing to 37 s.", "The learned potential PET-MAD, relaxation, and quasi-harmonic phonons in supercells (4-atom unit cell): 1.9 min on 4 vCPUs (AMD EPYC)."]}}